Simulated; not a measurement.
{"formula": "MgSnN2", "space_group": "I-42d", "property": "self-trapping of a carrier as a small polaron", "of": {"carrier": "hole"}, "method": {"name": "r²SCAN supercell at one k-point, searched from several distortions in PBEsol, with the carrier's self-interaction avoided by taking its energy from an orbital of the distorted, neutral cell and its forces from a run with a twentieth of it", "program": "VASP 6.6.1, with our DFT code for the permittivities", "known_error": "In 34 cases in oxides and halides, of which only three were free holes, it agreed with measurement on whether a carrier traps itself."}, "notes": ["A starting distortion around a single atom was calculated for N, and for no other element.", "The values leave out spin–orbit coupling.", "The remaining notes are on the crystal's structure and ground state.", "The gap in r²SCAN is typically 20 to 30% too narrow, by our tests."], "structure": {"cell": {"a": 4.83, "c": 9.564}, "sites": [["Mg", "4a", 0, 0, 0], ["Sn", "4b", 0, 0, 0.5], ["N", "8d", 0.254, 0.25, 0.125]], "relaxed_in": "r²SCAN", "starting_structure": "a calculated one from the Open Quantum Materials Database"}, "values": {"trapping_energy_eV": 0.0}, "ground_state": {"method": "r²SCAN", "program": "our DFT code", "energy_above_hull_meV_per_atom": 21, "magnetic_order": "none"}, "notes_on_the_results": {"notes": ["The supercell has 64 atoms, and its images lie 9.7 Å apart. In that cell, at one mean-value k-point, away from Γ, VASP relaxed one starting distortion with PBEsol, in which it never bound the hole, and then that one with r²SCAN. In r²SCAN, at that k-point, the undistorted cell's highest filled orbital is 87% on N and 11% on Sn, counting only what lies within spheres about the atoms.", "No self-trapped hole was found. From the likeliest starting structure it spread too far to count as localised in both functionals, even when the forces that it exerts on the atoms were artificially increased. So the trapping energy is given as 0. A large polaron, wider than the cell, isn't ruled out.", "The remaining notes are on the crystal's structure and ground state.", "The crystal lies 21 meV per atom above another structure of this formula, one from the Materials Project in space group Pna2_1."]}, "run_times": {"this_property": ["Our DFT code, r²SCAN DFPT Γ-point phonons, permittivity and Born charges with their ground state (8 atoms, 200 k-points, further k-points of its own for the field's response): 28 s on 16 vCPUs (AMD EPYC).", "pydefect, finite-size charge corrections, 2 runs: 2 to 3 s each on 4 vCPUs (Intel Xeon)."]}}